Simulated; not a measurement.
{"formula": "Na2HfI6", "space_group": "R-3", "property": "refractive index and optical absorption", "method": {"name": "r²SCAN with spin–orbit coupling, by independent particles, with the shift that would give HSE06's gap without the coupling, and without excitons, local fields or phonons", "program": "dft", "known_error": "In our tests it missed 15 measured gaps of compounds of Tl, Pb or Bi by 0.4 eV on average, mostly too low, and eight refractive indices were 4% too high."}, "notes": ["Each transition is smeared by 0.1 eV, which limits how well an onset is placed.", "Local fields would lower the index and the absorption most for light polarised perpendicular to its layers. In our tests on four layered semiconductors, that index less the one within the layers was 0.2 to 0.6 too high, so a large birefringence may be half the real one, and a small one many times too small or of the wrong sign.", "The onsets share the error of HSE06's gap. In our tests on 150 semiconductors to which it gave 1 to 4 eV, HSE06 missed the measured gap by 0.3 eV on average, and was up to about 1 eV too narrow in ionic ones.", "The remaining notes are on the crystal's structure and ground state.", "The gap of a halide in r²SCAN+rVV10 is typically 25 to 35% too narrow, by our tests.", "With spin–orbit coupling a gap in r²SCAN+rVV10 is usually too narrow, so it needn't be nearer the real one than the gap without."], "structure": {"cell": {"a": 7.594, "c": 20.243}, "sites": [["Na", "6c", 0, 0, 0.3275], ["Hf", "3a", 0, 0, 0], ["I", "18f", 0.0124, 0.3091, 0.0837]], "relaxed_in": "r²SCAN+rVV10", "starting_structure": "a calculated one, made by putting other elements into a structure from the Materials Project or the Crystallography Open Database and relaxing it with the learned potential PET-OMat"}, "values": {"refractive_index_at_long_wavelengths": 2.11, "electronic_permittivity": 4.45, "refractive_index_at_589_nm": 2.26, "refractive_index_at_589_nm_by_polarisation": {"across c": 2.25, "along c": 2.28}, "birefringence_at_long_wavelengths": 0.016, "birefringence_at_589_nm": 0.03, "abbe_number": 7.9, "onset_of_direct_absorption_at_1_per_μm_eV": 2.87, "onset_above_band_gap_eV": 0.12, "onset_of_direct_absorption_at_10_per_μm_eV": 3.12, "direct_absorption_at_589_nm_per_μm": 0, "efficiency_of_an_ideal_solar_cell_0.5_μm_thick_by_direct_absorption_percent": 6.1}, "ground_state": {"method": "r²SCAN+rVV10", "program": "dft", "energy_above_hull_meV_per_atom": 0, "magnetic_order": "none"}, "notes_on_the_results": {"notes": ["Every transition is moved up by 0.59 eV, which without the coupling would make the least direct gap 3.12 eV, as in HSE06. The coupling narrows r²SCAN's least direct gap by 0.33 eV, to 2.20 eV, which the shift makes 2.79 eV. It narrows r²SCAN's band gap by 0.33 eV, and the same change turns the 3.09 eV in HSE06 into 2.75 eV.", "Some polarisation reaches 1 per μm at 2.81 eV, and at 2.91 eV all of them do, a spread of 0.10 eV. By axis, it is first reached at 2.91 eV across c and 2.81 eV along c.", "Up to 10 eV, the mean ε₂, smoothed by 0.1 eV, has peaks of 4.0 at 3.5 eV, 2.6 at 5.6 eV and 6.0 at 8.0 eV.", "Sunlight (AM1.5G) offers 3.5 mA/cm² above the band gap of 2.75 eV, of which a film 500 nm thick on a mirror, with no reflection at its front, absorbs 2.7. With only the radiative loss of a perfect absorber with that gap, a film's efficiency would be 6.1%.", "Without the coupling, by the same functional and shift, absorption would reach 1 per μm at 3.17 eV, which is 0.08 eV above its band gap of 3.09 eV; the spread between polarisations would be 0.13 eV; the index at 589 nm would be 2.23; the Abbe number would be 9.7; a film's efficiency would be 2.9%."]}, "run_times": {"this_property": ["r²SCAN single point, 2 runs (9 atoms): 9 s (3×3×3 k-mesh) and 26 s (5×5×5 k-mesh) on 4 vCPUs (Intel Xeon).", "r²SCAN single point with band energies, 2 runs (9 atoms, 3×3×3 k-mesh): 17 s (bands at 25 k-points) and 26 s (bands at 51 k-points) on 4 vCPUs (Intel Xeon).", "HSE06 single point with band energies (9 atoms, 3×3×3 k-mesh, bands at 3 k-points): 28 s on 16 vCPUs (Intel Xeon).", "r²SCAN+SOC single point with band energies (9 atoms, 3×3×3 k-mesh, with a search for the band edges over many further k-points): 16 s on 16 vCPUs (Intel Xeon).", "r²SCAN+SOC single point with independent-particle optics (9 atoms, 50 k-points, 1,350-point k-mesh for the optics, 272 bands): 8.8 min on 16 vCPUs (Intel Xeon).", "r²SCAN single point with independent-particle optics (9 atoms, 50 k-points, 1,350-point k-mesh for the optics, 136 bands): 34 s on 16 vCPUs (AMD EPYC).", "r²SCAN single point with independent-particle optics (9 atoms, 4×4×4 k-mesh, 136 bands, k·p interpolation between the k-points): 69 s on 4 vCPUs (Intel Xeon).", "Together these used 2.9 vCPU-hours."]}}